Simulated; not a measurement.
{"material": "P2₁/c MoO₂(010) on P2₁3 PtAl(100)", "family": "joints between two conductors", "design": {"substrate": "PtAl", "film": "MoO2", "fit": 1}, "method": "One abrupt interface between two stoichiometric slabs in vacuum, at 0 K, with the film strained to the substrate. Indices are on the axes of each space group's standard setting. Each crystal was relaxed beforehand in r²SCAN+rVV10 in VASP. The learned potential PET-MAD ranked its faces and endings, and with D3 chose the arrangement, and but for magnetic metals and some other magnets set the film's thinning and inner displacements and each slab's far face, which DFT holds as they are. r²SCAN+rVV10 in our DFT code (PAW, 480 eV, dipole correction) relaxed up to 6 Å on each side of the interface, and the same atoms of each slab alone, for up to three pairs of endings. The values are those of the pair with the highest work of separation less the cost of its two cuts, which is the potential's less what the bare slabs gain in DFT.", "check_against_measurements": {"summary": "The works were compared with published values for 30 pairs. The 6 pairs of solid elements, whose values rest on estimated surface energies, were 0.27 J/m² off (root mean square), but the 24 of a metal on a carbide, nitride or boride, mostly measured as liquid drops and then raised by 28% (the median by which the solid metals' calculated surface energies exceed their liquids' measured surface tensions), were 1.3 J/m² too high on average, and their differences hardly beat predicting none (1.15 against 1.26 J/m²). The work functions of 41 faces, nearly all of elements, were 0.31 eV off, and 0.11 eV too low on average. Works between other compounds, and the distance, are unchecked. About a fifth of the library was added after this comparison: most of its magnets, ordered alloys and semimetals, every crystal of over 24 atoms, and those with Pr, Nd or a noble gas.", "properties": {"work of separation": {"bar": "missed, with an error in a change of 1.18 J/m², against a bar of 0.45 and 1.44 for predicting no change", "least_change_taken_as_resolved": "1.45 J/m²"}, "contact potential": {"bar": "missed, with an error in a change of 0.41 eV, against a bar of 0.30 and 0.82 for predicting no change", "least_change_taken_as_resolved": "0.45 eV"}}}, "warnings": ["MoO₂ is taken to have no magnetic order, and so has no spin here, whether or not r²SCAN would give it a moment.", "Nothing tests how far the two crystals would react in time, or whether this interface could be grown. Other faces, endings or oxygen contents can give very different values."], "caution": "Some of these results are doubtful; see the notes after them.", "substrate": {"formula": "PtAl", "space_group": "P2_13", "lattice_lengths_A": [4.869, 4.869, 4.869], "face": "(100)", "cells_in_the_ending": 1, "outer_planes_before_relaxing": "PtAl, PtAl at 0.9 Å, PtAl at 2.4 Å", "on_the_relaxed_bare_face": "each element's outermost atom lies at a depth of 0.0 Å for Al and 0.0 Å for Pt", "bare_work_function_eV": 4.54}, "film": {"formula": "MoO2", "space_group": "P2_1/c", "lattice_lengths_A": [5.534, 4.865, 5.636], "face": "(010)", "cells_in_the_ending": 1, "outer_planes_before_relaxing": "O₂, Mo₂ at 1.1 Å, O₂ at 2.1 Å, O₂ at 2.5 Å", "on_the_relaxed_bare_face": "each element's outermost atom lies at a depth of 0.0 Å for O and 1.3 Å for Mo", "note": "The lattice lengths are the unstrained crystal's, and the bare levels the strained film's.", "bare_work_function_eV": 6.01}, "fit": "5 cells of MoO₂(010) on 6 of PtAl(100), with [201] along [010], in 142.3 Å² and 270 atoms; the film is strained by +3.7% and +1.7% in the plane and −3.5% along its normal", "values": {"work_of_separation_J_per_m2": 1.16, "shortest_distance_across_A": 1.78, "contact_potential_eV": 1.47}, "standard_errors": {}, "definitions": {"work_of_separation_J_per_m2": "The energy to part the interface into two relaxed slabs, with the film still strained.", "shortest_distance_across_A": "The shortest distance between an atom of the substrate and one of the film.", "contact_potential_eV": "The film's work function less the substrate's, on the bare faces that join."}, "search": ["the learned potential PET-MAD, with D3's dispersion, relaxed 32 placings, and has a work of separation of 1.04 J/m² for this one", "PtAl ends, before relaxing and in one cell of its face, in PtAl, PtAl at 0.9 Å, PtAl at 2.4 Å", "MoO₂ ends, before relaxing and in one cell of its face, in O₂, Mo₂ at 1.1 Å, O₂ at 2.1 Å, O₂ at 2.5 Å"], "other_endings": [], "bonding": "shortest distance across 1.78 Å (O–Al, the film's atom first); contacts within 1.17 times their covalent radii and 0.7 Å of both atoms' shortest: O–Al 4.9 per nm² at 1.78–1.90 Å, O–Pt 2.1 per nm² at 2.14–2.35 Å, Mo–Pt 2.1 per nm² at 2.72–3.07 Å", "structure": {"cell_A": [[-9.738, 0.0, 0.0], [-4.869, -14.607, 0.0], [0.0, 0.0, 38.4]], "symbols": "Pt Al Al Pt Pt Al Al Pt Pt Al Al Pt Pt Al Al Pt Pt Al Al Pt Pt Al Al Pt Pt Al Al Pt Pt Al Al Pt Pt Al Al Pt Pt Al Al Pt Pt Al Al Pt Pt Al Al Pt Pt Al Al Pt Pt Al Al Pt Pt Al Al Pt Pt Al Al Pt Pt Al Al Pt Pt Al Al Pt Pt Al Al Pt Pt Al Al Pt Pt Al Al Pt Pt Al Al Pt Pt Al Al Pt Pt Al Al Pt Pt Al Al Pt Pt Al Al Pt Pt Al Al Pt Pt Al Al Pt Pt Al Al Pt Pt Al Al Pt O O Mo Mo O O O O Mo Mo O O O O Mo Mo O O O O Mo Mo O O O O Mo Mo O O O O Mo Mo O O O O Mo Mo O O O O Mo Mo O O O O Mo Mo O O O O Mo Mo O O O O Mo Mo O O O O Mo Mo O O O O Mo Mo O O O O Mo Mo O O O O Mo Mo O O O O Mo Mo O O O O Mo Mo O O O O Mo Mo O O O O Mo Mo O O O O Mo Mo O O O O Mo Mo O O O O Mo Mo O O O O Mo Mo O O O O Mo Mo O O O O Mo Mo O O", "substrate_atoms": 120, "positions_from_the_learned_potential_A": [[-7.76, -6.88, 7.29], [-5.36, -7.76, 7.24], [-7.72, -9.29, 7.98], [-5.28, -5.33, 8.07], [-9.27, -7.79, 9.67], [-6.82, -6.83, 9.6], [-9.28, -5.35, 10.5], [-6.85, -9.28, 10.52], [-7.77, -6.84, 12.03], [-5.33, -7.76, 12.03], [-7.77, -9.27, 12.95], [-5.34, -5.34, 12.95], [-9.28, -7.81, 14.44], [-6.88, -6.84, 14.47], [-9.34, -5.38, 15.44], [-6.87, -9.27, 15.38], [-7.85, -6.77, 16.87], [-5.3, -7.76, 16.88], [-7.86, -9.22, 17.74], [-5.41, -5.43, 17.73], [-7.76, -2.01, 7.29], [-5.36, -2.89, 7.24], [-7.72, -4.42, 7.98], [-5.28, -0.46, 8.07], [-9.27, -2.92, 9.67], [-6.82, -1.96, 9.6], [-9.28, -0.48, 10.5], [-6.85, -4.41, 10.52], [-7.77, -1.97, 12.03], [-5.33, -2.89, 12.03], [-7.77, -4.41, 12.95], [-5.33, -0.48, 12.95], [-9.3, -2.93, 14.47], [-6.83, -1.96, 14.43], [-9.25, -0.45, 15.33], [-6.84, -4.39, 15.36], [-7.71, -1.91, 16.76], [-5.28, -2.94, 16.91], [-7.8, -4.27, 17.75], [-5.41, -0.57, 17.78], [-2.89, -6.88, 7.29], [-10.22, -7.76, 7.24], [-12.59, -9.29, 7.98], [-10.15, -5.33, 8.07], [-4.4, -7.79, 9.67], [-11.69, -6.83, 9.6], [-4.41, -5.35, 10.5], [-11.72, -9.28, 10.52], [-2.9, -6.84, 12.03], [-10.2, -7.76, 12.03], [-12.63, -9.28, 12.93], [-10.2, -5.33, 12.95], [-4.42, -7.77, 14.41], [-11.69, -6.85, 14.46], [-4.41, -5.37, 15.41], [-11.66, -9.25, 15.3], [-2.83, -6.91, 16.82], [-10.22, -7.58, 17.68], [-12.69, -9.33, 17.64], [-10.09, -5.01, 17.97], [-2.89, -2.01, 7.29], [-10.22, -2.89, 7.24], [-2.85, -4.42, 7.98], [-0.42, -0.46, 8.07], [-4.4, -2.92, 9.67], [-1.95, -1.96, 9.6], [-4.41, -0.48, 10.5], [-1.98, -4.41, 10.52], [-2.9, -1.97, 12.03], [-10.2, -2.89, 12.03], [-2.9, -4.42, 12.95], [-0.47, -0.48, 12.96], [-4.41, -2.92, 14.44], [-2.0, -1.99, 14.5], [-4.41, -0.48, 15.43], [-1.99, -4.43, 15.4], [-2.94, -2.08, 17.0], [-10.22, -2.86, 16.91], [-2.9, -4.57, 17.99], [-0.45, -0.45, 17.6], [-7.76, -11.75, 7.29], [-5.36, -12.63, 7.24], [-7.72, -14.15, 7.98], [-5.28, -10.2, 8.07], [-9.27, -12.66, 9.67], [-6.82, -11.7, 9.6], [-9.28, -10.22, 10.5], [-6.85, -14.15, 10.52], [-7.77, -11.71, 12.03], [-5.33, -12.63, 12.03], [-7.77, -14.15, 12.95], [-5.35, -10.21, 12.94], [-9.27, -12.68, 14.42], [-6.88, -11.71, 14.49], [-9.31, -10.25, 15.43], [-6.9, -14.17, 15.38], [-7.86, -11.74, 16.95], [-5.33, -12.63, 16.8], [-7.8, -14.18, 17.83], [-5.34, -10.19, 17.56], [-12.62, -11.75, 7.29], [-10.22, -12.63, 7.24], [-12.59, -14.15, 7.98], [-10.15, -10.2, 8.07], [-4.4, -12.66, 9.67], [-11.69, -11.7, 9.6], [-4.41, -10.22, 10.5], [-11.72, -14.15, 10.52], [-12.64, -11.71, 12.03], [-10.2, -12.63, 12.03], [-12.62, -14.15, 12.95], [-10.18, -10.21, 12.93], [-4.4, -12.64, 14.41], [-11.66, -11.71, 14.43], [-4.34, -10.21, 15.31], [-11.64, -14.09, 15.35], [-12.48, -11.74, 16.75], [-10.15, -12.59, 17.86], [-12.74, -14.12, 17.73], [-10.28, -10.09, 17.84], [-13.36, -12.71, 31.16], [-11.09, -14.58, 30.85], [-2.39, -1.6, 29.83], [-4.72, -0.38, 29.72], [-10.24, -1.53, 28.95], [-7.84, -2.84, 28.89], [-12.73, -14.57, 28.61], [-5.42, -1.63, 28.52], [-9.46, -0.37, 27.49], [-7.25, -1.53, 27.44], [-1.58, -0.29, 26.55], [-8.89, -1.97, 26.44], [-13.76, -13.63, 26.22], [-6.44, -0.29, 26.14], [-2.38, -1.52, 25.19], [-4.61, -0.39, 25.11], [-0.56, -1.65, 24.21], [-7.84, -2.87, 24.1], [-12.7, -14.57, 23.88], [-5.39, -1.59, 23.73], [-9.48, -0.45, 22.88], [-7.27, -1.54, 22.79], [-1.61, -0.38, 21.92], [-8.88, -2.01, 21.7], [-13.77, -13.75, 21.54], [-6.47, -0.36, 21.3], [-2.26, -1.49, 20.54], [-4.49, -0.33, 20.34], [-0.65, -1.74, 19.47], [-7.69, -3.23, 19.26], [-3.63, -1.02, 31.16], [-1.35, -2.89, 30.85], [-7.26, -4.52, 29.83], [-9.59, -3.3, 29.72], [-5.37, -4.46, 28.95], [-2.97, -5.76, 28.89], [-2.99, -2.88, 28.61], [-10.29, -4.55, 28.52], [-4.59, -3.29, 27.49], [-2.38, -4.45, 27.44], [-6.45, -3.21, 26.55], [-4.02, -4.89, 26.44], [-4.02, -1.94, 26.22], [-1.57, -3.21, 26.14], [-7.25, -4.44, 25.19], [-9.48, -3.31, 25.11], [-5.42, -4.51, 24.19], [-2.96, -5.77, 24.11], [-2.96, -2.83, 23.83], [-10.29, -4.53, 23.76], [-4.59, -3.29, 22.85], [-2.38, -4.44, 22.78], [-6.45, -3.2, 21.9], [-4.05, -4.92, 21.81], [-4.03, -2.02, 21.3], [-1.58, -3.31, 21.29], [-7.17, -4.44, 20.71], [-9.44, -3.37, 20.35], [-5.5, -4.52, 19.68], [-2.82, -5.48, 19.57], [-8.5, -3.95, 31.16], [-6.22, -5.82, 30.85], [-12.13, -7.45, 29.83], [-4.72, -6.22, 29.72], [-10.24, -7.38, 28.95], [-7.84, -8.69, 28.89], [-7.86, -5.81, 28.61], [-5.42, -7.47, 28.52], [-9.46, -6.21, 27.49], [-7.25, -7.38, 27.44], [-11.32, -6.13, 26.55], [-8.89, -7.81, 26.44], [-8.89, -4.87, 26.22], [-6.44, -6.13, 26.14], [-12.12, -7.36, 25.19], [-4.61, -6.23, 25.11], [-10.29, -7.47, 24.2], [-7.84, -8.71, 24.09], [-7.83, -5.8, 23.85], [-5.4, -7.45, 23.73], [-9.48, -6.27, 22.85], [-7.28, -7.4, 22.77], [-11.36, -6.16, 21.89], [-8.91, -7.84, 21.7], [-8.94, -4.96, 21.47], [-6.49, -6.26, 21.29], [-12.05, -7.24, 20.53], [-4.54, -6.13, 20.42], [-10.36, -7.4, 19.47], [-7.58, -8.8, 19.45], [-3.63, -6.87, 31.16], [-11.09, -8.74, 30.85], [-7.26, -10.37, 29.83], [-9.59, -9.14, 29.72], [-5.37, -10.3, 28.95], [-12.71, -11.61, 28.89], [-2.99, -8.73, 28.61], [-10.29, -10.39, 28.52], [-4.59, -9.13, 27.49], [-12.12, -10.3, 27.44], [-6.45, -9.05, 26.55], [-4.02, -10.73, 26.44], [-4.02, -7.79, 26.22], [-11.31, -9.05, 26.14], [-7.25, -10.29, 25.19], [-9.48, -9.15, 25.11], [-5.41, -10.37, 24.17], [-12.71, -11.61, 24.09], [-2.97, -8.65, 23.83], [-10.27, -10.35, 23.74], [-4.6, -9.13, 22.83], [-12.12, -10.23, 22.76], [-6.46, -9.11, 21.87], [-3.98, -10.73, 21.69], [-4.03, -7.84, 21.33], [-11.34, -9.08, 21.26], [-7.18, -10.33, 20.65], [-9.42, -9.17, 20.33], [-5.62, -10.78, 19.54], [-13.05, -12.93, 19.16], [-8.5, -9.79, 31.16], [-6.22, -11.66, 30.85], [-12.13, -13.29, 29.83], [-4.72, -12.06, 29.72], [-10.24, -13.22, 28.95], [-7.84, -14.53, 28.89], [-7.86, -11.65, 28.61], [-5.42, -13.31, 28.52], [-9.46, -12.06, 27.49], [-7.25, -13.22, 27.44], [-11.32, -11.98, 26.55], [-8.89, -13.65, 26.44], [-8.89, -10.71, 26.22], [-6.44, -11.98, 26.14], [-12.12, -13.21, 25.19], [-4.61, -12.08, 25.11], [-10.3, -13.29, 24.18], [-7.84, -14.57, 24.11], [-7.85, -11.64, 23.87], [-5.43, -13.35, 23.81], [-9.47, -12.08, 22.87], [-7.27, -13.25, 22.82], [-11.33, -11.91, 21.89], [-8.92, -13.67, 21.75], [-8.93, -10.82, 21.38], [-6.4, -12.08, 21.48], [-11.98, -13.19, 20.74], [-4.57, -12.13, 20.58], [-10.38, -13.07, 19.6], [-7.55, -14.35, 19.59]], "relaxed_positions_A": [[-7.76, -6.88, 7.29], [-5.36, -7.76, 7.24], [-7.72, -9.29, 7.98], [-5.28, -5.33, 8.07], [-9.27, -7.79, 9.67], [-6.82, -6.83, 9.6], [-9.28, -5.35, 10.5], [-6.85, -9.28, 10.52], [-7.77, -6.84, 12.03], [-5.33, -7.76, 12.03], [-7.77, -9.27, 12.95], [-5.35, -5.33, 12.94], [-9.3, -7.8, 14.42], [-6.89, -6.83, 14.48], [-9.36, -5.36, 15.39], [-6.89, -9.25, 15.39], [-7.89, -6.77, 16.85], [-5.3, -7.75, 16.91], [-7.86, -9.19, 17.74], [-5.47, -5.43, 17.77], [-7.76, -2.01, 7.29], [-5.36, -2.89, 7.24], [-7.72, -4.42, 7.98], [-5.28, -0.46, 8.07], [-9.27, -2.92, 9.67], [-6.82, -1.96, 9.6], [-9.28, -0.48, 10.5], [-6.85, -4.41, 10.52], [-7.77, -1.97, 12.03], [-5.33, -2.89, 12.03], [-7.78, -4.41, 12.95], [-5.33, -0.48, 12.92], [-9.32, -2.92, 14.47], [-6.84, -1.96, 14.42], [-9.29, -0.41, 15.32], [-6.86, -4.38, 15.38], [-7.75, -1.88, 16.71], [-5.3, -2.96, 16.96], [-7.86, -4.22, 17.73], [-5.44, -0.61, 17.79], [-2.89, -6.88, 7.29], [-10.22, -7.76, 7.24], [-12.59, -9.29, 7.98], [-10.15, -5.33, 8.07], [-4.4, -7.79, 9.67], [-11.69, -6.83, 9.6], [-4.41, -5.35, 10.5], [-11.72, -9.28, 10.52], [-2.9, -6.84, 12.03], [-10.2, -7.76, 12.03], [-12.63, -9.28, 12.92], [-10.21, -5.33, 12.93], [-4.42, -7.77, 14.42], [-11.71, -6.84, 14.46], [-4.44, -5.37, 15.42], [-11.65, -9.24, 15.29], [-2.83, -6.91, 16.83], [-10.24, -7.61, 17.7], [-12.67, -9.31, 17.64], [-10.15, -5.06, 17.88], [-2.89, -2.01, 7.29], [-10.22, -2.89, 7.24], [-2.85, -4.42, 7.98], [-0.42, -0.46, 8.07], [-4.4, -2.92, 9.67], [-1.95, -1.96, 9.6], [-4.41, -0.48, 10.5], [-1.98, -4.41, 10.52], [-2.9, -1.97, 12.03], [-10.2, -2.89, 12.03], [-2.9, -4.42, 12.96], [-0.48, -0.47, 12.95], [-4.43, -2.92, 14.46], [-2.02, -1.98, 14.53], [-4.43, -0.49, 15.42], [-2.04, -4.43, 15.41], [-2.96, -2.1, 17.01], [-10.23, -2.83, 16.94], [-2.95, -4.6, 18.02], [-0.46, -0.42, 17.62], [-7.76, -11.75, 7.29], [-5.36, -12.63, 7.24], [-7.72, -14.15, 7.98], [-5.28, -10.2, 8.07], [-9.27, -12.66, 9.67], [-6.82, -11.7, 9.6], [-9.28, -10.22, 10.5], [-6.85, -14.15, 10.52], [-7.77, -11.71, 12.03], [-5.33, -12.63, 12.03], [-7.78, -14.15, 12.94], [-5.35, -10.2, 12.94], [-9.28, -12.67, 14.4], [-6.88, -11.71, 14.51], [-9.29, -10.24, 15.38], [-6.95, -14.15, 15.39], [-7.87, -11.74, 16.95], [-5.34, -12.62, 16.81], [-7.81, -14.21, 17.84], [-5.29, -10.18, 17.58], [-12.62, -11.75, 7.29], [-10.22, -12.63, 7.24], [-12.59, -14.15, 7.98], [-10.15, -10.2, 8.07], [-4.4, -12.66, 9.67], [-11.69, -11.7, 9.6], [-4.41, -10.22, 10.5], [-11.72, -14.15, 10.52], [-12.64, -11.71, 12.03], [-10.2, -12.63, 12.03], [-12.62, -14.15, 12.94], [-10.19, -10.2, 12.91], [-4.4, -12.62, 14.42], [-11.66, -11.7, 14.42], [-4.37, -10.18, 15.31], [-11.64, -14.08, 15.34], [-12.48, -11.71, 16.74], [-10.14, -12.62, 17.87], [-12.77, -14.07, 17.69], [-10.26, -10.14, 17.79], [-13.37, -12.76, 31.16], [-11.1, -14.63, 30.85], [-2.4, -1.66, 29.83], [-4.72, -0.43, 29.72], [-10.25, -1.59, 28.95], [-7.85, -2.89, 28.89], [-12.73, -14.62, 28.61], [-5.42, -1.68, 28.53], [-9.47, -0.42, 27.5], [-7.26, -1.58, 27.44], [-1.58, -0.34, 26.55], [-8.89, -2.02, 26.44], [-13.76, -13.68, 26.23], [-6.44, -0.34, 26.14], [-2.39, -1.57, 25.19], [-4.62, -0.44, 25.11], [-0.56, -1.68, 24.21], [-7.84, -2.91, 24.11], [-12.71, -14.62, 23.87], [-5.4, -1.64, 23.72], [-9.48, -0.49, 22.86], [-7.29, -1.61, 22.79], [-1.6, -0.42, 21.91], [-8.91, -2.06, 21.72], [-13.75, -13.77, 21.54], [-6.53, -0.43, 21.28], [-2.26, -1.55, 20.55], [-4.44, -0.43, 20.31], [-0.66, -1.8, 19.51], [-7.7, -3.25, 19.26], [-3.63, -1.08, 31.16], [-1.36, -2.95, 30.85], [-7.27, -4.58, 29.83], [-9.59, -3.35, 29.72], [-5.38, -4.51, 28.95], [-2.98, -5.82, 28.89], [-2.99, -2.94, 28.61], [-10.29, -4.6, 28.53], [-4.6, -3.34, 27.5], [-2.39, -4.51, 27.44], [-6.45, -3.26, 26.55], [-4.02, -4.94, 26.44], [-4.03, -2.0, 26.23], [-1.57, -3.26, 26.14], [-7.26, -4.49, 25.19], [-9.49, -3.36, 25.11], [-5.41, -4.55, 24.2], [-2.96, -5.81, 24.13], [-2.97, -2.88, 23.83], [-10.29, -4.57, 23.76], [-4.59, -3.36, 22.84], [-2.39, -4.5, 22.78], [-6.48, -3.31, 21.92], [-4.08, -5.02, 21.86], [-4.03, -2.1, 21.29], [-1.6, -3.37, 21.31], [-7.17, -4.49, 20.66], [-9.43, -3.43, 20.38], [-5.43, -4.51, 19.72], [-2.8, -5.44, 19.62], [-8.5, -4.0, 31.16], [-6.23, -5.87, 30.85], [-12.14, -7.5, 29.83], [-4.72, -6.27, 29.72], [-10.25, -7.43, 28.95], [-7.85, -8.74, 28.89], [-7.86, -5.86, 28.61], [-5.42, -7.52, 28.53], [-9.47, -6.27, 27.5], [-7.26, -7.43, 27.44], [-11.32, -6.18, 26.55], [-8.89, -7.86, 26.44], [-8.89, -4.92, 26.23], [-6.44, -6.18, 26.14], [-12.12, -7.42, 25.19], [-4.62, -6.28, 25.11], [-10.3, -7.51, 24.2], [-7.84, -8.75, 24.1], [-7.84, -5.84, 23.84], [-5.4, -7.49, 23.71], [-9.48, -6.31, 22.84], [-7.28, -7.44, 22.76], [-11.36, -6.23, 21.91], [-8.93, -7.9, 21.73], [-8.94, -5.01, 21.48], [-6.51, -6.3, 21.27], [-12.06, -7.29, 20.53], [-4.51, -6.18, 20.39], [-10.37, -7.46, 19.5], [-7.61, -8.79, 19.46], [-3.63, -6.92, 31.16], [-11.1, -8.79, 30.85], [-7.27, -10.42, 29.83], [-9.59, -9.19, 29.72], [-5.38, -10.35, 28.95], [-12.72, -11.66, 28.89], [-2.99, -8.78, 28.61], [-10.29, -10.45, 28.53], [-4.6, -9.19, 27.5], [-12.13, -10.35, 27.44], [-6.45, -9.11, 26.55], [-4.02, -10.78, 26.44], [-4.03, -7.84, 26.23], [-11.31, -9.11, 26.14], [-7.26, -10.34, 25.19], [-9.49, -9.21, 25.11], [-5.42, -10.42, 24.16], [-12.71, -11.66, 24.09], [-2.99, -8.71, 23.82], [-10.29, -10.4, 23.74], [-4.61, -9.19, 22.81], [-12.13, -10.28, 22.75], [-6.49, -9.17, 21.87], [-4.01, -10.79, 21.68], [-4.04, -7.9, 21.32], [-11.37, -9.15, 21.26], [-7.25, -10.36, 20.64], [-9.43, -9.22, 20.35], [-5.65, -10.8, 19.59], [-13.01, -12.96, 19.21], [-8.5, -9.84, 31.16], [-6.23, -11.71, 30.85], [-12.14, -13.34, 29.83], [-4.72, -12.11, 29.72], [-10.25, -13.27, 28.95], [-7.85, -14.58, 28.89], [-7.86, -11.7, 28.61], [-5.42, -13.37, 28.53], [-9.47, -12.11, 27.5], [-7.26, -13.27, 27.44], [-11.32, -12.03, 26.55], [-8.89, -13.7, 26.44], [-8.89, -10.76, 26.23], [-6.44, -12.03, 26.14], [-12.12, -13.26, 25.19], [-4.62, -12.13, 25.11], [-10.29, -13.35, 24.21], [-7.84, -14.61, 24.12], [-7.85, -11.68, 23.87], [-5.43, -13.37, 23.79], [-9.47, -12.14, 22.88], [-7.29, -13.31, 22.81], [-11.33, -12.0, 21.91], [-8.96, -13.77, 21.79], [-8.96, -10.86, 21.41], [-6.44, -12.15, 21.45], [-11.93, -13.28, 20.74], [-4.64, -12.17, 20.54], [-10.35, -13.17, 19.62], [-7.55, -14.35, 19.6]], "largest_force_eV_per_A": 0.069}, "notes_on_the_results": {"warnings": ["The joined cell has rearranged, moving an atom of O in MoO₂ by 1.3 Å, and another search could end elsewhere."]}, "run_times": ["structure search with the learned potential PET-MAD and D3 (270 atoms): 567 s on 16 vCPUs (Intel Xeon).", "r²SCAN+rVV10 relaxation of a slab in our DFT code, 3 runs (120 to 270 atoms): 138 to 1,965 s each on 16 vCPUs (AMD EPYC).", "r²SCAN+rVV10 single point of a slab in our DFT code (270 atoms): 347 s on 60 vCPUs (AMD EPYC).", "r²SCAN+rVV10 single point of a slab in our DFT code, 2 runs (120 to 150 atoms): 90 to 120 s each on 16 vCPUs (AMD EPYC)."]}